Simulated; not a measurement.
{"formula": "LaZnAsO", "space_group": "P4/nmm", "property": "point defect", "of": {"defect": "As on O's site"}, "method": {"name": "DD-RSH-CAM supercell at one k-point, with the atoms held where r²SCAN left them after a search in PBEsol, and corrected for its size", "program": "VASP 6.6.1, with our DFT code for the band gap and the permittivities, and pydefect 0.10.1 for the correction", "known_error": "This sort of defect wasn't checked systematically, but donors' levels deeper than 0.1 eV were 0.4 eV from measured ones on average, and anion vacancies' 0.2 eV."}, "notes": ["Charges from +1 to −1 were calculated, in a supercell of 64 atoms whose images lie 11.6 Å apart. There, at one mean-value k-point, away from Γ, VASP relaxed nine defect structures with PBEsol, and then, with r²SCAN, the best at each charge that the defect held. A relaxation stops, often at its first step in the second functional, once it is predicted to gain under 4 meV more in the first or 8 meV in the second, and that gain is counted. One that runs out of steps may have up to 50 meV left. The size correction (after Kumagai and Oba) uses a static permittivity of 20 to 26 by axis.", "VASP then ran DD-RSH-CAM on four of the defect's structures and on the perfect cell, with the atoms held. Those are the states that were stable in r²SCAN or might become so, and the hybrid hasn't tested any other charge. The valence-band top is the perfect cell's highest level, moved by r²SCAN's step from its k-point to the true top, and the gap of 1.6 eV is DD-RSH-CAM's by our DFT code. DD-RSH-CAM's share of exact exchange falls from 100% at short range to 11% at long range, which is the inverse of the crystal's electronic permittivity, and is half way between at 0.4 Å.", "Only the nearest neighbours are listed, so longer bonds may be left out.", "In our tests on nine oxides of Zn, Cd or main-group metals, DD-RSH-CAM's gap was always wider than the measured one, by 0.7 eV on average. So this gap may be too wide, and levels may lie nearer one edge or both than is given."], "values": {"host_band_gap_eV": 1.57, "stable_charges": [1, -1], "transition_levels": [{"charges": "+1/-1", "above_valence_band_eV": 0.75, "below_conduction_band_eV": 0.82}]}, "structure": {"origin_choice": 2, "cell": {"a": 4.09, "c": 9.109}, "sites": [["La", "2c", 0.25, 0.25, 0.3662], ["Zn", "2a", 0.75, 0.25, 0], ["As", "2c", 0.25, 0.25, 0.8314], ["O", "2b", 0.75, 0.25, 0.5]], "relaxed_in": "r²SCAN", "starting_structure": "a calculated one from the Materials Project"}, "ground_state": {"method": "r²SCAN", "program": "our DFT code", "energy_above_hull_meV_per_atom": 0, "magnetic_order": "none"}, "notes_on_the_results": {"notes": ["As the Fermi level rises through the gap, the defect's charge goes from +1 to −1. (+1/−1) lies 0.75 eV above the valence-band top and 0.82 eV below the conduction-band bottom. It takes more than one electron at once (negative U), and there the charge 0 lies 0.12 eV higher.", "Counting from the valence-band top, the study from r²SCAN's energies, in HSE06's gap of 1.3 eV, has (+1/−1) at 0.55 eV. That puts (+1/−1) 0.76 eV below HSE06's conduction-band bottom.", "At a charge of −1, it has 4 La at 2.67 Å and 4 O at 3.01 to 3.04 Å, where O had 4 La at 2.38 Å and 4 O at 2.89 Å. At a charge of +1, it has 1 As at 2.44 Å, 3 La at 2.69 to 2.90 Å and 2 O at 2.99 Å, where O had 4 La at 2.38 Å and 4 O at 2.89 Å (of which 1 La is now 3.07 Å away and 2 O are now 3.25 Å away), and lies 1.0 Å off the site.", "The remaining notes are on the crystal's structure and ground state.", "At its size, the gap in r²SCAN is typically 20 to 40% too narrow, by our tests, and can be under half the real one."]}, "run_times": {"this_property": ["Our DFT code, r²SCAN DFPT permittivity and Born charges with their ground state (8 atoms, 144 k-points, 1,152-point k-mesh for the density and further k-points of its own for the field's response): 2.0 min on 4 vCPUs (Intel Xeon 6975P-C).", "Our DFT code, RPA@r²SCAN dielectric matrix at one q-point with its ground state (8 atoms, 4 k-points, 636 empty bands, 150 eV screening cutoff): 12 s on 16 vCPUs (AMD EPYC).", "Our DFT code, DD-RSH-CAM single point (8 atoms, 147 k-points): 44 s on 16 vCPUs (AMD EPYC).", "Our DFT code, DD-RSH-CAM's screened stand-in single point with band energies (8 atoms, 147 k-points, bands at 3 k-points): 1.8 min on 16 vCPUs (AMD EPYC).", "Our DFT code, r²SCAN single point (8 atoms, 64 k-points): 7 s on 4 vCPUs (AMD EPYC).", "Our DFT code, HSE06 single point with band energies (8 atoms, 147 k-points, bands at 3 k-points): 74 s on 16 vCPUs (AMD EPYC).", "Our DFT code, r²SCAN single point with band energies (8 atoms, 128 k-points, bands at 4 k-points): 8 s on 4 vCPUs (AMD EPYC).", "Our DFT code, r²SCAN DFPT Γ-point phonons, permittivity and Born charges with their ground state (8 atoms, 144 k-points, 1,152-point k-mesh for the density and further k-points of its own for the field's response): 57 s on 16 vCPUs (AMD EPYC).", "pydefect, finite-size charge corrections, 15 runs: 2 to 4 s each on 4 vCPUs (AMD EPYC), summing to 38 s.", "Its runs, timed or not, include those on the perfect crystal, and the semilocal search for the defect's structures."]}}